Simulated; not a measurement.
{"formula": "CsPb(BF4)3", "space_group": "Cm", "property": "refractive index and optical absorption", "method": {"name": "r²SCAN with spin–orbit coupling, by independent particles, with the shift that would give HSE06's gap without the coupling, and without excitons, local fields or phonons", "program": "dft", "known_error": "In our tests it missed 15 measured gaps of compounds of Tl, Pb or Bi by 0.4 eV on average, mostly too low, and eight refractive indices were 4% too high."}, "notes": ["Each transition is smeared by 0.1 eV, which limits how well an onset is placed.", "In our tests on five halides of Tl or Pb, HSE06's gap with the coupling was 0.4 to 1.0 eV narrower than the measured one.", "The remaining notes are on the crystal's structure and ground state.", "Without spin–orbit coupling, the gap in r²SCAN of a halide of Tl or Pb is typically about 10% too narrow.", "With spin–orbit coupling a gap in r²SCAN is usually too narrow, so it needn't be nearer the real one than the gap without."], "caution": "The crystal's structure or ground state is in some doubt; see the notes after the results.", "values": {"refractive_index_at_long_wavelengths": 1.42, "electronic_permittivity": 2.03, "refractive_index_at_589_nm": 1.43, "birefringence_at_long_wavelengths": 0.007, "birefringence_at_589_nm": 0.007, "abbe_number": 69, "onset_of_direct_absorption_at_1_per_μm_eV": 7.23, "onset_above_band_gap_eV": 0.0, "onset_of_direct_absorption_at_10_per_μm_eV": 7.23, "direct_absorption_at_589_nm_per_μm": 0, "efficiency_of_an_ideal_solar_cell_0.5_μm_thick_by_direct_absorption_percent": 0.0}, "structure": {"cell": {"a": 9.027, "b": 9.438, "c": 6.502, "beta": 76.68}, "sites": [["Cs", "2a", 0.048, 0, -0.2038], ["Pb", "2a", 0.5925, 0, 0.4254], ["B", "2a", 0.4499, 0, 0.9214], ["B", "4b", 0.3797, 0.2794, 0.4072], ["F", "2a", 0.3021, 0, 1.0329], ["F", "2a", 0.5542, 0, 0.053], ["F", "4b", -0.0196, 0.3799, 0.7869], ["F", "4b", 0.0363, 0.2114, 0.3947], ["F", "4b", 0.3396, 0.1361, 0.4268], ["F", "4b", 0.2981, 0.3534, 0.5854], ["F", "4b", 0.3433, 0.3396, 0.228]], "relaxed_in": "r²SCAN", "starting_structure": "a calculated one from the Materials Project"}, "ground_state": {"method": "r²SCAN", "program": "dft", "energy_above_hull_meV_per_atom": 11, "magnetic_order": "none"}, "notes_on_the_results": {"notes": ["Every transition is moved up by 0.96 eV, which without the coupling would make the least direct gap 8.54 eV, as in HSE06. The coupling narrows r²SCAN's least direct gap by 1.31 eV, to 6.26 eV, which the shift makes 7.23 eV. It narrows r²SCAN's band gap by 1.31 eV, and the same change turns the 8.54 eV in HSE06 into 7.22 eV.", "Up to 14 eV, the mean ε₂, smoothed by 0.1 eV, has peaks of 2.0 at 7.4 eV, 0.57 at 8.1 eV, 1.9 at 9.3 eV and 0.86 at 10.5 eV.", "Without the coupling, by the same functional and shift, absorption would reach 1 per μm at 8.54 eV, which is at its band gap of 8.54 eV; the index at 589 nm would be 1.43; the Abbe number would be 76.8; a film's efficiency would be 0.0%.", "The remaining notes are on the crystal's structure and ground state.", "The crystal's relaxation moved far from the starting structure."]}, "run_times": {"this_property": ["r²SCAN single point (17 atoms, 40 k-points): 11 s on 4 vCPUs (Intel Xeon).", "r²SCAN single point (17 atoms, 147 k-points): 24 s on 16 vCPUs (Intel Xeon).", "HSE06 single point with band energies (17 atoms, 3×3×3 k-mesh, bands at 7 k-points): 35 s on 16 vCPUs (Intel Xeon).", "r²SCAN+SOC single point with band energies (17 atoms, 40 k-points, with a search for the band edges over many further k-points): 33 s on 16 vCPUs (Intel Xeon).", "r²SCAN+SOC single point with independent-particle optics (17 atoms, 50 k-points, 1,350-point k-mesh for the optics, 252 bands): 13 min on 16 vCPUs (Intel Xeon).", "r²SCAN single point with independent-particle optics (17 atoms, 50 k-points, 1,350-point k-mesh for the optics, 126 bands): 95 s on 16 vCPUs (AMD EPYC).", "r²SCAN single point with independent-particle optics (17 atoms, 60 k-points, 126 bands, k·p interpolation between the k-points): 49 s on 4 vCPUs (Intel Xeon).", "Together these used 4.3 vCPU-hours."]}}